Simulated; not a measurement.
{"formula": "Pb2(OH)2BrCl", "space_group": "Cm", "property": "spin–orbit splittings at the band edges", "method": {"name": "r²SCAN with spin–orbit coupling", "program": "dft", "known_error": "In our tests on 11 semiconductors with no atom heavier than tellurium, r²SCAN's split-off energies were typically 5% under the measured ones (in Carrier and Wei, arXiv:cond-mat/0403409), while its gaps are usually too narrow, and its spin splittings have had only one test against measurement (Sakano et al., arXiv:1205.3005)."}, "notes": ["The bands, and so the gap, were made self-consistent with spin–orbit coupling, with no atom moved.", "Coordinates of k are in the reciprocal axes of the conventional cell.", "The remaining notes are on the crystal's structure and ground state.", "The gap in r²SCAN is typically 20 to 30% too narrow, by our tests.", "With spin–orbit coupling a gap in r²SCAN is usually too narrow, so it needn't be nearer the real one than the gap without."], "structure": {"cell": {"a": 11.16, "b": 4.069, "c": 7.395, "beta": 117.39}, "sites": [["Pb", "2a", 0, 0, 0], ["Pb", "2a", 0.3459, 0, 0.4904], ["O", "2a", 0.3772, 0, 0.8309], ["O", "2a", 0.9683, 0, 0.6552], ["H", "2a", 0.048, 0, 0.6349], ["H", "2a", 0.2958, 0, 0.8465], ["Br", "2a", 0.738, 0, 0.0506], ["Cl", "2a", 0.6045, 0, 0.4371]], "relaxed_in": "r²SCAN", "starting_structure": "a calculated one from the Open Quantum Materials Database"}, "values": {"r²SCAN_gap_without_the_coupling_eV": 3.15, "r²SCAN_gap_with_the_coupling_eV": 2.77, "valence_top_at": "near k = (1.03, 0.11, −0.19)", "conduction_bottom_at": "near k = (1, 0, −0.33)", "valence_spin_splitting_meV": 100, "conduction_spin_splitting_meV": 18}, "ground_state": {"method": "r²SCAN", "program": "dft", "energy_above_hull_meV_per_atom": 5, "magnetic_order": "none"}, "notes_on_the_results": {"notes": ["Without the coupling, neither edge is a threefold level that lies clear of the other bands, so no split-off energy is given.", "Spins at the valence edge: the band's two branches lie 104 meV apart. The edge is a valley away from the k-points at which time reversal makes them meet, so it has no linear coefficient. Of such points the band comes nearest to the edge at the zone-boundary point k = (1, 0, −0.5), 61 meV lower, near which its branches part by 2αk, with α of 0.32 eV Å along [1 0 1], 0.21 along [0 1 0], and next to nothing at right angles to both.", "Spins at the conduction edge: the band's two branches lie 18 meV apart. The edge lies 0.160 Å⁻¹ from the zone-boundary point k = (1, 0, −0.5), where time reversal makes them meet, and 58 meV lower than the band there. That is more than the splitting, so the edge has been moved by something else, and no linear coefficient describes it. Close to that point the band's branches part by 2αk, with α of 0.17 eV Å roughly along [1 0 3], 0.05 along [0 1 0], and next to nothing at right angles to both, which doesn't count as the edge's."]}, "run_times": {"this_property": ["r²SCAN+SOC single point with band energies (8 atoms, 60 k-points, with a search for the band edges over many further k-points): 10 s on 16 vCPUs (AMD EPYC)."]}}